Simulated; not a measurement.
{"formula": "NaCa2C3H", "space_group": "P4/mbm", "property": "relaxed structure and formation energy", "method": {"name": "r²SCAN", "program": "dft", "known_error": "On alloys and other crystals with few anions or none in our tests, it missed measured formation enthalpies by 0.05 eV per atom and volumes by 1.5% on average. Its competing phases and elements may have used any of our builds. Put on one zero, their energies agreed within 0.13 meV per atom in nine of ten, but about one magnetic run in fifty ended in another state."}, "notes": ["A learned potential took the relaxation's first steps, and DFT finished it. No distortion of lower symmetry was looked for, except any that an order of spins or orbitals brings, so the crystal may be unstable against one.", "The hull is built from a list of measured and predicted phases of these elements, in the same method. Most of those were relaxed by a learned potential and then loosely by DFT, which in a few left the potential's cell as it was.", "A label such as C1 counts that element's sites, in the structure's order.", "The formation energy is relative to bcc Na, fcc Ca, graphite and H₂ molecules.", "Our list of phases has no other structure of this formula, so none was compared.", "The gap in r²SCAN is typically 20 to 30% too narrow, by our tests."], "structure": {"cell": {"a": 6.916, "c": 3.88}, "sites": [["Na", "2a", 0, 0, 0], ["Ca", "4h", 0.1805, 0.6805, 0.5], ["C", "2d", 0, 0.5, 0], ["C", "4g", 0.3643, 0.8643, 0], ["H", "2b", 0, 0, 0.5]], "relaxed_in": "r²SCAN", "before_relaxation": {"source": "a calculated one, made by putting other elements into a structure from the Materials Project or the Crystallography Open Database and relaxing it with the learned potential PET-OMat", "space_group": "P4/mbm", "cell": {"a": 6.942, "c": 3.916}, "sites": [["Na", "2a", 0, 0, 0], ["Ca", "4h", 0.1811, 0.6811, 0.5], ["C", "2d", 0, 0.5, 0], ["C", "4g", 0.364, 0.864, 0], ["H", "2b", 0, 0, 0.5]]}}, "values": {"formation_energy_eV_per_atom": -0.262, "energy_above_hull_meV_per_atom": 32, "cohesive_energy_eV_per_atom": 4.61, "band_gap_eV": 1.59, "gap_is_direct": false, "least_direct_gap_eV": 2.05, "density_g_per_cm3": 2.51, "volume_Å3_per_atom": 13.26, "magnetic_order": "none", "dimensions_of_bonding": 3, "is_polar": false, "nearest_neighbours_Å": {"C–C": 1.33, "Na–H": 1.94, "Ca–H": 2.54}, "neighbours": {"Na": "2 H at 1.94 Å (180° apart) and 4 C at 2.69 Å [NaH₂C₄ octahedron]", "Ca": "2 H at 2.54 Å and 8 C (2 at 2.62, 2 at 2.64 and 4 at 2.94 Å)", "C1": "2 C at 1.33 Å (180° apart) and 4 Ca at 2.62 Å", "C2": "1 C at 1.33 Å, 6 Ca (2 at 2.64 and 4 at 2.94 Å) and 2 Na at 2.69 Å", "H": "2 Na at 1.94 Å (180° apart) and 4 Ca at 2.54 Å"}, "shortest_distances_of_other_pairs_Å": {"Na–Ca": 3.19, "Ca–Ca": 3.53, "Na–Na": 3.88}, "lowest_mixture_of_other_formulas": [{"formula": "Ca2C3", "space_group": "C2/m", "share_of_atoms": 0.536, "formation_energy_eV_per_atom": -0.28, "structure_is_from": "our own calculations"}, {"formula": "CaH2", "space_group": "Pnma", "share_of_atoms": 0.214, "formation_energy_eV_per_atom": -0.673, "structure_is_from": "the Materials Project"}, {"formula": "Na", "share_of_atoms": 0.141}, {"formula": "NaC64", "space_group": "P6_3/mmc", "share_of_atoms": 0.109, "formation_energy_eV_per_atom": -0.001, "structure_is_from": "the Materials Project"}], "energy_above_that_mixture_meV_per_atom": 32}, "notes_on_the_results": {"notes": ["Through its 4 C and 2 H, Na shares faces with 8 Ca, and corners with 6 Na (Na–H/C–Na 131 to 180°) and 8 Ca. Through its 8 C and 2 H, Ca shares faces with 4 Na and 9 Ca, and corners with 4 Na and 10 Ca.", "No moments survive from a start with parallel spins.", "The band gap is indirect, from Z to a point near k = (0.15, 0.15, 0). The least direct gap lies at Γ. Here k is in the reciprocal axes of the conventional cell."]}, "run_times": {"relaxation_and_ground_state": ["The learned potential PET-MAD, first guess at the structure, which DFT may not use (14 atoms): 10 s on 4 vCPUs (AMD EPYC).", "r²SCAN single point, 2 runs (14 atoms): 10 s (192 k-points) and 12 s (48 k-points, spin-polarised) on 4 vCPUs (Intel Xeon).", "r²SCAN relaxation (14 atoms, 48 k-points, 5 steps): 9 s on 4 vCPUs (Intel Xeon).", "r²SCAN single point with band energies, 3 runs (14 atoms, 48 k-points): from 6 s (bands at 13 k-points) to 16 s (bands at 60 k-points) on 4 vCPUs (Intel Xeon), summing to 30 s.", "Together these used 4.7 vCPU-minutes."]}}